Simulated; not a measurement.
{"formula": "LaY2Co", "space_group": "Cmcm", "property": "orbital make-up of the electronic states", "method": {"name": "r²SCAN, with Löwdin's projections of the states", "program": "our DFT code", "known_error": "In our tests on 61 crystals, our DFT code and VASP agreed within 0.05 eV on a centre and 1 point on a share nine times in ten, but another choice of orbitals often changes a share by 10 to 60% of itself, and typically moves a centre by 0.1 eV, or by 0.3 for an early metal's d and 0.7 for a metal's p."}, "notes": ["Our DFT code projects the states on free atoms' orbitals, made orthogonal by Löwdin's method, and our own script averages over energy, so counts and shares are approximate.", "A shell's centre is the mean energy of the middle 80% of its filled states, over all its element's atoms, and its marks are the means around their 10% and 90% points. Its count includes its share of the bonds, so a formally empty shell has one too.", "Energies are from the Fermi level, and states are counted down to −12 eV, or −17 for La 5d and Y 4d. A shell may have gaps between its marks, so its centre is a mean and needn't be a level. Weight in a distant band can pull a mark far out, and the centre too.", "Densities of states are of both spins, and are converged to about 5%, except beside narrow peaks and in dips. Those at the Fermi level are averaged over about 0.1 eV, so beside a steep edge they take in its tail.", "The rest of the states lies in shells that aren't named, such as most elements' outer s, or in no orbital, as between the atoms. Most metals' empty p shells aren't projected on, so their neighbours' counts and shares take in part of that weight.", "The d shells of La and Y are wide enough to take in part of the neighbours' states, so their weight in the filled states and at the Fermi level can be too high.", "The f shell of La is empty in the free atom, so its count is mixed in from other states, and its weight in the filled states and at the Fermi level depends much on the projection.", "The remaining notes are on the crystal's structure and ground state.", "r²SCAN puts the magnetic metals Cr, Fe and Co too low in energy beside many of their compounds, so one that has been made can seem unstable, most of all where that element is among its competing phases."], "caution": "The crystal's structure or ground state is in some doubt; see the notes after the results.", "values": {"filled_shells": {"La 5d": {"electrons_per_atom": 2.6, "centre_eV": -1.53, "lower_mark_eV": -2.8, "upper_mark_eV": -0.3}, "La 4f": {"electrons_per_atom": 0.2, "centre_eV": -1.31, "lower_mark_eV": -2.3, "upper_mark_eV": -0.2}, "Y 4d": {"electrons_per_atom": 2.0, "centre_eV": -1.38, "lower_mark_eV": -2.7, "upper_mark_eV": -0.2}, "Co 3d": {"electrons_per_atom": 7.9, "centre_eV": -1.64, "lower_mark_eV": -2.3, "upper_mark_eV": -0.9}}, "states_at_the_fermi_level_per_eV_per_atom": 1.02, "mean_states_per_eV_per_atom_in_ranges_from_the_fermi_level": {"−1.5 to 0 eV": 1.15, "−0.3 to 0 eV": 0.98, "0 to 0.3 eV": 1.24, "0 to 1.5 eV": 1.26}, "shares_at_the_fermi_level_percent": {"Y 4d": 46, "La 5d": 25, "Co 3d": 12, "La 4f": 3, "the rest": 14}, "states_at_the_fermi_level_per_eV_per_atom_of_its_element": {"La 5d": 1.03, "La 4f": 0.12, "Y 4d": 0.93, "Co 3d": 0.49}}, "structure": {"cell": {"a": 3.656, "b": 12.396, "c": 9.805}, "sites": [["La", "4c", 0, 0.0934, 0.25], ["Y", "8f", 0, 0.3558, 0.078], ["Co", "4c", 0, 0.7446, 0.25]], "relaxed_in": "r²SCAN", "starting_structure": "a calculated one from the Alexandria database"}, "ground_state": {"method": "r²SCAN", "program": "our DFT code", "energy_above_hull_meV_per_atom": 61, "magnetic_order": "antiferromagnetic", "kind_of_order_is_decided_in_this_method": false}, "notes_on_the_results": {"notes": ["Within 1.5 eV of the Fermi level the density of states, per eV and atom and averaged over about 0.1 eV, is highest (2.52) at the lower end of that range. Within 1.5 eV of the Fermi level it is lowest (0.75) at −0.50 eV.", "The remaining notes are on the crystal's structure and ground state.", "Another structure of this formula, one from Alexandria in space group Pnma, lies 49 meV per atom below the crystal.", "The magnetic order is undecided, since the lowest states are too close to rank with confidence. DFT often gives a metal weak moments that the real one lacks, so this one's may not be real."]}, "run_times": {"this_property": ["Our DFT code, r²SCAN single point with density of states (16 atoms, 120 k-points, 756-point k-mesh for the density of states, spin-polarised): 3.7 min on 16 vCPUs (AMD EPYC)."]}}